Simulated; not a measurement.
{"formula": "SbBrO2F6", "space_group": "P2/c", "property": "spin–orbit splittings at the band edges", "method": {"name": "r²SCAN with spin–orbit coupling", "program": "dft", "known_error": "In our tests on 11 semiconductors with no atom heavier than tellurium, r²SCAN's split-off energies were typically 5% under the measured ones (in Carrier and Wei, arXiv:cond-mat/0403409), while its gaps are usually too narrow, and its spin splittings have had only one test against measurement (Sakano et al., arXiv:1205.3005)."}, "notes": ["The bands, and so the gap, were made self-consistent with spin–orbit coupling, with no atom moved.", "The crystal has an inversion, which with time reversal keeps every level twofold, so no band's spins are split.", "Coordinates of k are in the reciprocal axes of the conventional cell.", "The remaining notes are on the crystal's structure and ground state.", "In a crystal of molecules, the gap in r²SCAN+rVV10 was typically 35 to 45% narrower than by G₀W₀ in our tests."], "values": {"r²SCAN_gap_without_the_coupling_eV": 2.51, "r²SCAN_gap_with_the_coupling_eV": 2.51, "valence_top_at": "zone-boundary point k = (0.5, 0.5, 0)", "conduction_bottom_at": "zone-boundary point k = (0.5, 0, 0)", "valence_spin_splitting_meV": 0, "valence_spin_splitting_coefficient_α_eV_Å": 0, "conduction_spin_splitting_meV": 0, "conduction_spin_splitting_coefficient_α_eV_Å": 0}, "structure": {"cell": {"a": 7.094, "b": 5.742, "c": 9.725, "beta": 132.84}, "sites": [["Sb", "2e", 0, 0.0198, 0.25], ["Br", "2f", 0.5, 0.6391, 0.25], ["O", "4g", 0.3569, 0.4833, 0.0673], ["F", "4g", 0.1451, 0.2426, 0.2044], ["F", "4g", 0.1395, 0.2265, 0.7083], ["F", "4g", 0.301, 0.0129, 0.5086]], "relaxed_in": "r²SCAN+rVV10", "starting_structure": "a measured one from the Crystallography Open Database"}, "ground_state": {"method": "r²SCAN+rVV10", "program": "dft", "energy_above_hull_meV_per_atom": 53, "magnetic_order": "none"}, "notes_on_the_results": {"notes": ["Without the coupling, neither edge is a threefold level that lies clear of the other bands, so no split-off energy is given.", "The remaining notes are on the crystal's structure and ground state.", "Its volume ends 5% smaller than in the measured structure from which it began. The calculation leaves out thermal and zero-point expansion."]}, "run_times": {"this_property": ["r²SCAN single point (20 atoms, 36 k-points): 9 s on 4 vCPUs (AMD EPYC).", "r²SCAN single point (20 atoms, 128 k-points): 13 s on 16 vCPUs (AMD EPYC).", "r²SCAN single point with band energies, 2 runs (20 atoms, 36 k-points): 6 s (bands at 32 k-points) and 13 s (bands at 92 k-points) on 16 vCPUs (AMD EPYC).", "r²SCAN single point with band energies (20 atoms, 36 k-points, bands at 10 k-points): 13 s on 4 vCPUs (AMD EPYC).", "r²SCAN+SOC single point with band energies (20 atoms, 36 k-points, with a search for the band edges over many further k-points): 20 s on 16 vCPUs (AMD EPYC).", "Together these used 15 vCPU-minutes."]}}